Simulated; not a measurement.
{"formula": "ZrMo2", "space_group": "P6_3/mmc", "property": "orbital make-up of the electronic states", "method": {"name": "r²SCAN, with Löwdin's projections of the states", "program": "our DFT code", "known_error": "In our tests on 61 crystals, our DFT code and VASP agreed within 0.05 eV on a centre and 1 point on a share nine times in ten, but another choice of orbitals often changes a share by 10 to 60% of itself, and typically moves a centre by 0.1 eV, or by 0.3 for an early metal's d and 0.7 for a metal's p."}, "notes": ["Our DFT code projects the states on free atoms' orbitals, made orthogonal by Löwdin's method, and our own script averages over energy, so counts and shares are approximate.", "A shell's centre is the mean energy of the middle 80% of its filled states, over all its element's atoms, and its marks are the means around their 10% and 90% points. Its count includes its share of the bonds, so a formally empty shell has one too.", "Energies are from the Fermi level, and states are counted down to −17 eV. A shell may have gaps between its marks, so its centre is a mean and needn't be a level. Weight in a distant band can pull a mark far out, and the centre too.", "Densities of states are of both spins, and are converged to about 5%, except beside narrow peaks and in dips. Those at the Fermi level are averaged over about 0.1 eV, so beside a steep edge they take in its tail.", "The rest of the states lies in shells that aren't named, such as most elements' outer s, or in no orbital, as between the atoms. Most metals' empty p shells aren't projected on, so their neighbours' counts and shares take in part of that weight."], "values": {"filled_shells": {"Zr 4d": {"electrons_per_atom": 2.9, "centre_eV": -1.69, "lower_mark_eV": -3.6, "upper_mark_eV": -0.4}, "Mo 4d": {"electrons_per_atom": 5.2, "centre_eV": -2.22, "lower_mark_eV": -3.9, "upper_mark_eV": -0.6}}, "states_at_the_fermi_level_per_eV_per_atom": 0.53, "mean_states_per_eV_per_atom_in_ranges_from_the_fermi_level": {"−1.5 to 0 eV": 1.19, "−0.3 to 0 eV": 0.75, "0 to 0.3 eV": 0.53, "0 to 1.5 eV": 0.91}, "shares_at_the_fermi_level_percent": {"Mo 4d": 65, "Zr 4d": 21, "the rest": 15}, "states_at_the_fermi_level_per_eV_per_atom_of_its_element": {"Zr 4d": 0.32, "Mo 4d": 0.51}}, "structure": {"cell": {"a": 5.418, "c": 8.624}, "sites": [["Zr", "4f", "1/3", "2/3", 0.0599], ["Mo", "2a", 0, 0, 0], ["Mo", "6h", 0.8308, 0.6616, 0.25]], "relaxed_in": "r²SCAN", "starting_structure": "a calculated one from the Open Quantum Materials Database"}, "ground_state": {"method": "r²SCAN", "program": "our DFT code", "energy_above_hull_meV_per_atom": 26, "magnetic_order": "none"}, "notes_on_the_results": {"notes": ["Within 1.5 eV of the Fermi level the density of states, per eV and atom and averaged over about 0.1 eV, is highest (1.54) at −1.30 eV. It stays above half of that from −2.83 to −0.18 eV, which reaches beyond those 1.5 eV. Within 1.5 eV of the Fermi level it is lowest (0.51) at +0.10 eV.", "The remaining notes are on the crystal's structure and ground state.", "The crystal lies 26 meV per atom above another structure of this formula, a measured one (COD 1522745) in space group Fd-3m."]}, "run_times": {"this_property": ["Our DFT code, r²SCAN single point with density of states (12 atoms, 256 k-points, 1,568-point k-mesh for the density of states): 33 s on 16 vCPUs (Intel Xeon)."]}}